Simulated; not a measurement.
{"formula": "FrClO4", "space_group": "P4_2/nmc", "property": "relaxed structure and formation energy", "method": {"name": "r²SCAN", "program": "dft", "known_error": "On oxides and halides in our tests, it missed measured formation enthalpies by 0.07 eV per atom and volumes by 1% on average."}, "notes": ["A learned potential took the relaxation's first steps, and DFT finished it. No distortion of lower symmetry was looked for, except any that an order of spins or orbitals brings, so the crystal may be unstable against one.", "The values with spin–orbit coupling rest on a further run, with no atom moved. All the others leave it out.", "The hull is built from a list of measured and predicted phases of these elements, in the same method. Most of those were relaxed by a learned potential and then loosely by DFT, which in a few left the potential's cell as it was.", "The formation energy is relative to bcc Fr (a calculated form, as the solid has never been made), Cl₂ molecules and O₂ molecules.", "Nearly all the compounds of Fr from which the hull is built are copies of like elements' compounds, so a missing competing phase is likelier than usual.", "Francium has no stable isotope, so this crystal is radioactive.", "The gap in r²SCAN is typically 20 to 30% too narrow, by our tests."], "values": {"formation_energy_eV_per_atom": -0.721, "energy_above_hull_meV_per_atom": 21, "band_gap_eV": 6.19, "gap_is_direct": true, "least_direct_gap_eV": 6.19, "density_g_per_cm3": 4.17, "volume_Å3_per_atom": 21.39, "magnetic_order": "none", "formation_energy_with_spin_orbit_eV_per_atom": -0.719, "band_gap_with_spin_orbit_eV": 6.19, "least_direct_gap_with_spin_orbit_eV": 6.2, "dimensions_of_bonding": 3, "is_polar": false, "nearest_neighbours_Å": {"Cl–O": 1.45, "Fr–O": 3.37}, "neighbours": {"Fr": "12 O (4 at 3.37 and 8 at 3.39 Å)", "Cl": "4 O at 1.45 Å", "O": "1 Cl at 1.45 Å and 3 Fr (1 at 3.37 and 2 at 3.39 Å)"}, "lowest_mixture_of_other_formulas": [{"formula": "O2", "space_group": "C2/m", "share_of_atoms": 0.667, "formation_energy_eV_per_atom": -0.028, "structure_is_from": "the Materials Project"}, {"formula": "FrCl", "space_group": "Pm-3m", "share_of_atoms": 0.333, "formation_energy_eV_per_atom": -2.17, "structure_is_by_analogy": true}], "energy_above_that_mixture_meV_per_atom": 21}, "structure": {"origin_choice": 2, "cell": {"a": 5.674, "c": 7.972}, "sites": [["Fr", "2a", 0.75, 0.25, 0.75], ["Cl", "2b", 0.75, 0.25, 0.25], ["O", "8g", 0.25, 0.5411, 0.645]], "relaxed_in": "r²SCAN", "before_relaxation": {"source": "a guess, made by putting other elements into another crystal's structure, with its cell estimated from like compounds, by learned potentials and a fit to DFT's volumes", "space_group": "P4_2/nmc", "origin_choice": 2, "cell": {"a": 5.603, "c": 7.826}, "sites": [["Fr", "2a", 0.75, 0.25, 0.75], ["Cl", "2b", 0.75, 0.25, 0.25], ["O", "8g", 0.25, 0.5358, 0.642]]}}, "notes_on_the_results": {"notes": ["Another structure of this formula, one built by analogy with a form of CsClO₄, in space group Pnma, lies 1 meV per atom below the crystal, which counts as a tie, and its volume is about 4% smaller.", "The relaxed crystal is itself among the listed phases, one built by analogy with a form of CsClO₄.", "No moments survive from a start with parallel spins.", "The band gap is direct, at Γ. The valence bands are as high at R, to within 0.01 eV."]}, "run_times": {"relaxation_and_ground_state": ["The learned potential PET-MAD, first guess at the structure, which DFT may not use (12 atoms): 11 s on 4 vCPUs (AMD EPYC).", "r²SCAN single point, 3 runs (12 atoms): from 8 s (36 k-points) to 33 s (36 k-points, spin-polarised) on 4 vCPUs (Intel Xeon), summing to 57 s.", "r²SCAN relaxation (12 atoms, 36 k-points, 5 steps): 26 s on 4 vCPUs (Intel Xeon).", "r²SCAN single point with band energies, 2 runs (12 atoms, 36 k-points): 10 s (bands at 15 k-points) and 16 s (bands at 44 k-points) on 4 vCPUs (Intel Xeon).", "r²SCAN+SOC single point with band energies (12 atoms, 36 k-points, bands at 10 k-points): 32 s on 16 vCPUs (Intel Xeon).", "Together these used 17 vCPU-minutes."]}}